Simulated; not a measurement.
{"formula": "BiAuOSe", "space_group": "P2_1", "property": "band gap", "method": {"name": "HSE06, without phonons or spin–orbit coupling, but for the values that name the coupling", "program": "dft", "known_error": "In our tests on 56 compounds of Tl, Pb or Bi, HSE06 without spin–orbit coupling missed the measured gap by 0.5 eV on average, and was usually too wide."}, "notes": ["The change that spin–orbit coupling makes to the gap is from HSE06 made self-consistent with it.", "In our tests on 16 gaps under 4 eV, HSE06 with the coupling was 0.2 eV narrower than measured on average, and it can be 1 eV narrower in an ionic crystal.", "Coordinates of k are in the reciprocal axes of the conventional cell."], "structure": {"cell": {"a": 5.781, "b": 5.786, "c": 10.839, "beta": 94.32}, "sites": [["Bi", "2a", -0.0299, 0, 0.1237], ["Bi", "2a", 0.486, 0.9988, 0.8953], ["Au", "2a", 0.1318, 0.4917, 0.4926], ["Au", "2a", 0.351, 0.2193, 0.3097], ["O", "2a", 0.2589, 0.2623, 0.9938], ["O", "2a", 0.2631, 0.7389, 0.9888], ["Se", "2a", 0.0273, 0.5031, 0.2693], ["Se", "2a", 0.3542, 0.4261, 0.6892]], "relaxed_in": "r²SCAN", "starting_structure": "a calculated one from the Open Quantum Materials Database"}, "values": {"band_gap_eV": 1.85, "gap_type": "direct", "valence_top_at": "zone-boundary point k = (0, 0, 0.5)", "conduction_bottom_at": "zone-boundary point k = (0, 0, 0.5)", "least_direct_gap_eV": 1.85, "band_gap_with_spin_orbit_eV": 1.58, "gap_type_with_spin_orbit": "indirect, but nearly direct", "least_direct_gap_with_spin_orbit_eV": 1.6}, "ground_state": {"method": "r²SCAN", "program": "dft", "energy_above_hull_meV_per_atom": 78, "band_gap_eV": 1.41, "band_gap_with_spin_orbit_eV": 1.14, "magnetic_order": "none"}, "run_times": {"this_property": ["HSE06 single point with band energies (16 atoms, 60 k-points, bands at 7 k-points): 37 s on 32 vCPUs (AMD EPYC).", "HSE06 single point with band energies (16 atoms, 12 k-points, bands at 3 k-points): 21 s on 16 vCPUs (AMD EPYC).", "HSE06+SOC single point with band energies (16 atoms, 12 k-points, bands at 3 k-points): 1.8 min on 32 vCPUs (AMD EPYC).", "Together these used 82 vCPU-minutes."]}}